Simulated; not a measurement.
{"formula": "La4Co3O9", "space_group": "Pnma", "property": "magnetic ground state among collinear orders", "method": {"name": "r²SCAN+U (U = 2.3 eV on Co)", "program": "dft", "known_error": "On oxides and halides with a U in our tests, it told rightly whether a magnet has a net moment or is an antiferromagnet in 158 of 184, missed measured ordered moments by 0.3 μB on average, and gave an order to 10 of 11 that really have none. Its competing phases and elements may have used any of our builds. Put on one zero, their energies agreed within 0.13 meV per atom in nine of ten, but about one magnetic run in fifty ended in another state."}, "notes": ["The moments are spins alone, and a site's is that within a sphere whose radius is about 0.4 of its atom's shortest bond.", "A label such as Co1 counts that element's sites, in the structure's order.", "In our tests on oxides, the gap in r²SCAN with a U missed measured ones by 0.5 eV on average, and was about as often too wide as too narrow."], "caution": "Some of these results are doubtful; see the notes after them.", "structure": {"cell": {"a": 5.471, "b": 28.397, "c": 5.7}, "sites": [["La", "8d", 0.2579, 0.0496, 0.0157], ["La", "8d", 0.2349, 0.1724, 0.9814], ["Co", "4c", 0.2036, 0.25, 0.4422], ["Co", "8d", 0.2489, 0.1102, 0.4993], ["O", "4c", 0.3383, 0.25, 0.1132], ["O", "8d", 0.0147, 0.6187, 0.7377], ["O", "8d", -0.0073, 0.6027, 0.2421], ["O", "8d", 0.2168, 0.6892, 0.0767], ["O", "8d", 0.2616, 0.5305, 0.9313]], "relaxed_in": "r²SCAN+U (U = 2.3 eV on Co)", "starting_structure": "a calculated one from the Materials Project"}, "values": {"magnetic_order": "antiferromagnetic", "kind_of_order_is_decided_in_this_method": true, "net_moment_μB_per_formula_unit": 0.0, "site_moments_μB": {"Co1": [2.42, -2.42], "Co2": [2.48, -2.48], "O5": [0.03, -0.03]}, "list_of_orders": [{"order": "the ground state's order (spins opposed in all of the Co1–Co1 pairs at 3.51 Å, all of the Co2–Co2 pairs at 3.96 Å, all at 3.98 Å, all of the Co1–Co2 pairs at 3.99 Å and all of the Co2–Co2 pairs at 6.80 Å)", "energy_meV_per_magnetic_atom": -61}, {"order": "spins opposed in all of the Co1–Co1 pairs at 3.51 Å, all of the Co2–Co2 pairs at 3.96 Å, all at 3.98 Å, all of the Co1–Co2 pairs at 3.99 Å and none of the Co2–Co2 pairs at 6.80 Å", "energy_meV_per_magnetic_atom": -61}, {"order": "spins opposed in all of the Co1–Co1 pairs at 3.51 Å, all of the Co2–Co2 pairs at 3.96 Å, all at 3.98 Å, 3/4 of the Co1–Co2 pairs at 3.99 Å and half of the Co2–Co2 pairs at 6.80 Å", "energy_meV_per_magnetic_atom": -58}, {"order": "parallel spins", "energy_meV_per_magnetic_atom": 0}]}, "ground_state": {"method": "r²SCAN+U", "program": "dft", "energy_above_hull_meV_per_atom": 20}, "notes_on_the_results": {"notes": ["By their coarse meshes of k-points, the list's energies can be several meV off.", "Spins are opposed in all of the Co1–Co1 pairs at 3.51 Å and in all of the Co2–Co2 pairs at 3.95 Å. The pairs that O bridges at over 140° are Co–O–Co at 3.95 Å (165 to 167°) and 3.99 Å (141°), all opposed.", "This is the lowest state found from 40 collinear starts. The list's distances and energies, per Co, are from rougher runs with fewer k-points, on the structure relaxed from parallel spins. With the two compared states relaxed and with the full k-points, this state lies 64 meV per Co below parallel spins. The list leaves out further states, from −57 up.", "The electrons with a U may settle in several states, and this is the lowest that a search found in this cell."]}}